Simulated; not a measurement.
{"formula": "Zr", "space_group": "P6/mmm", "property": "dilute substitutional solute", "of": {"solute": "Cu"}, "method": {"name": "r²SCAN supercell, relaxed in a fixed cell and corrected for its strain", "program": "dft", "known_error": "In pure non-magnetic metals, plain r²SCAN missed 22 measured heats of solution by 0.13 eV on average and up to 0.5, 32 changes of volume by 0.6 Å³ and up to 3.8, with transition metals' the worst, and 18 bindings with a vacancy by 0.07 eV and up to 0.2, and all three heats at saturation were 0.3 to 0.7 eV too high."}, "notes": ["One atom of Cu took the place of one of Zr in a supercell of 48 atoms that repeats every 10.1 Å, and the atoms were relaxed in the fixed cell. Each of two unlike sites was calculated.", "An element's sites are numbered in the order in which the structure lists them."], "structure": {"cell": {"a": 5.039, "c": 3.157}, "sites": [["Zr", "1a", 0, 0, 0], ["Zr", "2d", "1/3", "2/3", 0.5]], "relaxed_in": "r²SCAN", "starting_structure": "a calculated one from the Materials Cloud three-dimensional crystals database, as copied in the data set Massive Atomic Diversity"}, "values": {"replaces": "Zr", "site": ["Zr", "2d", "1/3", "2/3", 0.5], "heat_of_solution_from_its_element_eV": 0.55, "heat_of_solution_at_saturation_eV": 0.94, "change_of_volume_Å3_per_solute_atom": -9.6, "strongest_binding_with_a_neighbouring_vacancy_that_is_not_rare_eV": -0.02}, "ground_state": {"method": "r²SCAN", "program": "dft", "energy_above_hull_meV_per_atom": 0, "magnetic_order": "none"}, "notes_on_the_results": {"notes": ["Its heat of solution on Zr2 is 0.55 eV, counted from fcc Cu (space group Fm-3m). The heat would be 1.17 eV on Zr1. At saturation the heat on Zr2 is 0.94 eV, with a chemical potential, counted from the element at 0 K, of −0.38 eV for Cu, in equilibrium with elemental Zr and solid Zr₂Cu from the Materials Project. The higher the heat at saturation, the less dissolves.", "With the Cu on Zr2, relaxing moves the nearest atoms: 11 Zr by 0.02 to 0.17 Å inwards. The Cu stays on the site, and as nearest neighbours has 11 Zr at 2.74 to 3.29 Å. By the cell's stress and the host's bulk modulus, each atom of Cu would shrink the crystal by 9.6 Å³, or 42% of a mean atom's volume. For the fixed cell's strain, 0.02 eV has been taken off its energy there. The Cu has next to no moment.", "On Zr1 the Cu would change the volume by −14.1 Å³, and has 14 Zr at 3.13 to 3.28 Å.", "Its binding energy with a vacancy of Zr2 at 2.91 Å is −0.02 eV, which is too little to tell from none. There the Cu, which is on Zr2, moves 1.46 Å towards the empty site, which is 50% of the way. With other neighbours it is 0.19 eV for Zr1 at 3.31 Å and −0.23 eV for Zr2 at 3.16 Å. Each is counted from the solute and the vacancy in cells of their own, with every cell corrected for its strain. A lone vacancy takes 1.83 eV on Zr2 and 3.28 eV on Zr1. A kind that takes over 0.3 eV more than the cheapest is rare, and its binding doesn't count.", "No site between the atoms was calculated. Each cell was relaxed again after the Cu, or a lone vacancy's neighbour, had been pushed 0.3 Å off its place, so that no symmetry could hold it. That gained no more than 0.02 eV. A lower form may still have been missed. Zero-point motion and the entropy of vibrations are left out."]}, "run_times": {"this_property": ["Choice of a supercell: 3 s on 16 vCPUs (AMD EPYC).", "r²SCAN single point (3 atoms, 2,880 k-points): 9 s on 4 vCPUs (AMD EPYC).", "r²SCAN single point (47 atoms, 3×3×3 k-mesh, spin-polarised): 95 s on 16 vCPUs (AMD EPYC).", "r²SCAN single point, 2 runs (3 atoms, 2,880 k-points): 8 to 9 s each on 4 vCPUs (AMD EPYC).", "r²SCAN single point, 16 runs: from 39 s (48 atoms, 3×3×3 k-mesh, spin-polarised) to 3.0 min (47 atoms, 180 k-points) on 16 vCPUs (AMD EPYC), summing to 24 min.", "r²SCAN relaxation in a fixed cell, 20 runs (3×3×3 k-mesh): from 20 s (48 atoms, 4 steps) to 2.8 min (47 atoms, 16 steps) on 16 vCPUs (AMD EPYC), summing to 26 min.", "r²SCAN relaxation in a fixed cell (47 atoms, 3×3×3 k-mesh, 10 steps): 79 s on 16 vCPUs (AMD EPYC).", "Together these used 14 vCPU-hours.", "Its runs, timed or not, include those on the perfect crystal, but not any shared ones behind its elements' energies and its competing phases."]}}